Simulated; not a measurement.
{"formula": "CoTiO3", "space_group": "R-3", "property": "quasiparticle band gap", "method": {"name": "G₀W₀ from r²SCAN, without phonons or spin–orbit coupling, but for the values that name the coupling", "program": "VASP 6.6.1", "known_error": "In our tests on 16 magnetic insulators of 3d metals, G₀W₀ from r²SCAN missed the measured gap, mostly an optical one, by 0.35 eV on average and by 1.1 at worst, and was usually too narrow."}, "notes": ["The d orbitals of Co are filled as in the ground state, but neither r²SCAN nor G₀W₀ has a U.", "Whether the gap is direct is judged in the zone of the magnetic cell, which is twice as large as the crystal's primitive cell and folds its bands.", "VASP gives the quasiparticle levels, in the ground state's magnetic order, and our own scripts extrapolate them in k-points and basis and interpolate them between k-points.", "The remaining notes are on the crystal's structure and ground state.", "r²SCAN+U can choose the wrong magnetic order, or give one to a crystal that really has none."], "caution": "Some of these results are doubtful; see the notes after them.", "values": {"band_gap_eV": 2.47, "gap_type": "indirect, but nearly direct", "least_direct_gap_eV": 2.53, "numerical_error_eV": 0.19, "band_gap_with_spin_orbit_eV": 2.47, "band_gap_in_r²SCAN_eV": 1.4, "quasiparticle_weight_at_valence_top": 0.63, "quasiparticle_weight_at_conduction_bottom": 0.64}, "measured": ["Measured: band gap 2.25 eV.", "Measured: band gap 2.2 eV."], "structure": {"cell": {"a": 5.08, "c": 13.896}, "sites": [["Co", "6c", 0, 0, 0.1432], ["Ti", "6c", 0, 0, 0.3546], ["O", "18f", 0.0183, 0.3719, 0.9208]], "relaxed_in": "r²SCAN+U (U = 2.3 eV on Co and 1.4 eV on Ti)", "starting_structure": "a measured one from the Crystallography Open Database"}, "ground_state": {"method": "r²SCAN+U", "program": "our DFT code", "energy_above_hull_meV_per_atom": 0, "band_gap_eV": 2.88, "magnetic_order": "antiferromagnetic"}, "notes_on_the_results": {"notes": ["Other k-points, in another valley or along a flat band, lie so near an edge in energy that whether the gap is direct is too close to tell.", "By their charge within the atoms' spheres, at the nearest k-points that were calculated, the states at the top are 81% Co d, and those at the bottom 69% Co d and 13% Ti d. In these runs r²SCAN's own gap is 1.40 eV. The electrons' permittivity ε∞, in the RPA on r²SCAN's orbitals, is 6.3 on the finest mesh. The quasiparticles' weights Z are 0.63 at the top and 0.64 at the bottom.", "Convergence: meshes of 8 and 16 k-points, with the screening and the empty bands cut off at 100 eV, put the two edge states 2.74 eV apart. Extrapolating the mesh changes that by 0.00 eV, and extrapolating the basis by −0.28 eV. These steps are numerical, and only their sum is G₀W₀'s gap. The basis's effect was found on a coarse mesh, in the chemical cell with parallel spins, with cutoffs of up to 400 eV, and carried to these states by a fit on their orbitals. The gap's numerical error is about ±0.19 eV, mostly from the basis.", "With spin–orbit coupling and the spins along c, the gap is 2.47 eV. The shifts are those of like states in self-consistent r²SCAN+U, at the edges' k-points and others near them in energy. That run has a U of 4 eV, starts from the collinear filling of the d orbitals, and tries no other."]}, "run_times": {"this_property": ["VASP, G₀W₀@r²SCAN quasiparticle energies with ground states in r²SCAN+U and r²SCAN, 4 runs (spin-polarised): from 2.0 min (10 atoms, 4 k-points, 288 bands, 100 eV screening cutoff) to 28 min (20 atoms, 16 k-points, 560 bands, 100 eV screening cutoff) on 16 vCPUs, summing to 56 min.", "VASP, G₀W₀@r²SCAN quasiparticle energies with ground states in r²SCAN+U and r²SCAN (10 atoms, 4 k-points, 1,920 bands, 400 eV screening cutoff, spin-polarised): 24 min on 32 vCPUs (Intel Xeon).", "VASP, r²SCAN+U band energies with and without spin–orbit coupling, including ground states in r²SCAN+U and r²SCAN (20 atoms, 4 k-points, spin-polarised): 28 min on 16 vCPUs (AMD EPYC).", "Together these used 35 vCPU-hours."]}}